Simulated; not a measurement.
{"material": "amorphous SiO₂/largely crystalline HfO₂ with an oxide layer of 75% B and 25% Nb", "family": "dipole layers between amorphous silica and largely crystalline hafnia", "design": {"dopant": "Nb", "codopant": "B", "share": 75}, "added_cations_1e14_per_cm2": {"B": 5.44, "Nb": 1.81}, "method": "Learned potentials made this structure. NEP89 quenched the two films, and PET-MAD relaxed them, and then, with every mass set to 25 u, melted the middle of the stack at 5000 K, held it at 3200 K for 4.5 ps, cooled it to 1400 K in 9 ps and then to 100 K, and relaxed it. r²SCAN at 500 eV (PAW, Γ point, dipole correction) then relaxed it for up to 12 steps, towards 0.12 eV/Å. Atoms tagged 0 stayed where the potentials put them, and those tagged 2 moved as one body. The undoped stacks' and crystalline oxides' values were calculated beforehand in the DFT code, with the same PAW files. A threshold shift is the vacuum step of a blank, which is the same stack with a layer of HfO₂, less this stack's.", "check_against_measurements": "This method missed its check: for six elements, differences between mean shifts were 0.32 V off, where 0.25 was allowed and predicting no change gives 0.44. That supports a large change's direction, and not its size. The other quantities are unchecked. No measured shift was compared for B. No measured shift was compared for Nb.", "limits": "There is no silicon channel, gate metal or fixed charge, and the layer was put at the interface by hand. The potentials have no explicit long-range electrostatics. PET-MAD's energies favour large dipoles more than r²SCAN's do, so it probably exaggerates differences between layers. The slab's free faces can set its gap. The melt's height is fixed by an assumed volume for each oxide, which the added thickness mostly repeats.", "note": "This is one small glass. Its step scatters from glass to glass by 0.6 to 1.2 V, depending on the layer, so only the mean of many is a prediction. A state's shares are as the DFT code divides it among the atoms, and another division would give other shares.", "zero_of_the_shifts": "The blank only adds HfO₂ to HfO₂, which should shift nothing, yet its vacuum step lies 0.26 ± 0.05 V from that of the stack with no layer, for an unknown cause. So the zero of these shifts is unsure by about that much, and those from the blank were mostly more negative than the measured ones. This layer's mean shift is negative from the blank and positive from the stack with no layer, so the calculation doesn't show which way it moves a threshold.", "threshold_shift_of_all_cells_V": {"mean": -0.099, "standard_error": 0.079, "cells": 126, "mean_from_the_stack_with_no_layer": 0.168}, "r2SCAN": {"vacuum_step_hafnia_less_silica_eV": -1.033, "slab_gap_eV": 3.197, "highest_filled_state_shares": {"O": 0.95, "Si": 0.0, "Hf": 0.05, "B": 0.0, "Nb": 0.0}, "lowest_empty_state_shares": {"O": 0.33, "Si": 0.01, "Hf": 0.04, "B": 0.03, "Nb": 0.6}, "threshold_shift_V": -0.825, "largest_force_left_eV_per_angstrom": 0.267, "dopants": {"B": {"effective_coordination_number": 2.98, "oxygen_bond_angstrom": 1.367, "share_of_its_oxygens_on_Si": 0.36, "share_of_its_oxygens_on_Hf": 0.36}, "Nb": {"effective_coordination_number": 4.33, "oxygen_bond_angstrom": 1.871, "share_of_its_oxygens_on_Si": 0.22, "share_of_its_oxygens_on_Hf": 0.67}}, "Si_O_Si_bridges": 43, "oxygens_on_one_Si": 10, "O_O_bonds": 0}, "structure_from_the_learned_potentials": {"cell_angstrom": [10.5, 10.5, 29.0], "elements": "O O Si O Si O O O O O Si Si O O O O O O O Si O O Si O O O O O Si O O O O Si O Si O Si O O Si O O O Si O O O Si O Si Si Si Si Si O O O O O O O O O Si Si Si Si O Si O Si Hf O O O Hf Hf O O O O O O Hf Hf O O O O O O O O O O O O O O O Hf Hf O O Hf Hf O O Hf Hf O O O Hf O O Hf Hf Hf O Hf O O O O O Hf O O Hf Hf O Hf O O O O Hf Hf O O Hf Hf O B O O O B Nb B O O O B O O O O B B Nb O O O", "tags": "0001001101111000001110110011010100000101011001001011111111001111100000001122122121212221211112212222221121111222212211221121211222112111121211121111111111111111111111", "positions_angstrom": [[3.497, 2.172, 6.345], [4.709, 10.22, 8.672], [0.591, 2.062, 8.707], [7.361, 2.524, 9.433], [2.102, 1.363, 6.355], [1.678, 7.81, 5.247], [0.787, 1.92, 10.322], [2.56, 1.544, 12.434], [9.574, 1.588, 8.363], [8.663, 0.55, 10.608], [6.976, 4.035, 9.815], [8.56, 5.875, 11.541], [4.827, 5.656, 13.086], [1.025, 2.388, 5.69], [9.637, 4.157, 6.438], [4.038, 8.484, 5.899], [7.383, 0.137, 8.314], [5.687, 0.768, 6.505], [5.222, 8.114, 10.548], [4.575, 4.944, 11.66], [9.646, 6.695, 10.679], [10.448, 8.305, 8.98], [4.277, 0.994, 9.6], [8.276, 4.613, 10.577], [1.365, 6.654, 7.628], [8.922, 6.267, 8.059], [7.78, 8.132, 9.608], [2.417, 7.922, 9.885], [2.509, 8.99, 6.005], [6.996, 9.51, 11.825], [2.26, 10.498, 5.48], [2.804, 0.45, 10.127], [4.19, 7.248, 8.276], [8.236, 1.189, 9.182], [9.948, 6.637, 5.712], [6.011, 10.142, 7.646], [7.526, 5.428, 6.018], [3.948, 7.347, 9.863], [5.747, 3.474, 6.42], [6.07, 5.253, 17.995], [4.978, 2.168, 6.96], [7.252, 6.837, 11.781], [0.406, 1.181, 14.788], [4.911, 2.234, 8.603], [9.001, 5.64, 6.567], [3.81, 5.065, 15.194], [5.216, 6.1, 6.38], [1.629, 1.094, 7.904], [1.684, 0.906, 11.248], [0.963, 3.523, 8.067], [2.624, 4.708, 16.215], [9.181, 7.345, 9.262], [4.032, 2.157, 12.253], [0.093, 0.002, 13.721], [6.805, 8.165, 10.932], [3.852, 5.929, 10.618], [3.634, 3.684, 11.952], [0.81, 10.418, 12.218], [6.573, 4.87, 8.473], [2.074, 9.091, 7.558], [7.339, 1.621, 12.638], [4.89, 1.465, 11.042], [9.045, 10.368, 13.242], [5.857, 4.274, 10.951], [8.018, 0.258, 12.066], [6.244, 4.941, 6.866], [4.938, 7.596, 6.908], [1.471, 7.997, 8.553], [6.199, 8.6, 7.18], [1.042, 6.544, 6.029], [1.518, 5.007, 5.745], [0.704, 3.779, 6.465], [9.83, 3.586, 19.532], [7.842, 1.632, 16.249], [6.403, 6.495, 21.938], [9.903, 3.972, 21.748], [6.527, 4.063, 19.666], [8.153, 5.379, 22.23], [8.149, 9.259, 23.683], [8.326, 10.448, 20.016], [6.403, 3.97, 21.746], [8.191, 5.015, 20.15], [2.903, 6.494, 21.939], [7.195, 3.109, 14.492], [4.652, 5.38, 22.23], [1.151, 0.132, 22.215], [8.156, 6.82, 23.75], [4.701, 7.868, 20.032], [9.902, 1.251, 21.93], [4.297, 10.355, 19.915], [7.336, 3.867, 16.724], [2.701, 1.918, 18.231], [10.16, 2.079, 17.879], [4.65, 9.26, 23.687], [4.653, 6.819, 23.753], [10.345, 4.485, 14.743], [6.4, 9.223, 21.734], [4.651, 4.006, 23.699], [9.903, 6.497, 21.928], [4.65, 1.564, 23.744], [9.903, 9.226, 21.732], [6.403, 7.969, 23.32], [1.208, 1.668, 16.608], [1.497, 5.185, 20.087], [2.903, 9.22, 21.733], [6.112, 8.011, 15.808], [9.843, 8.948, 19.542], [5.043, 1.924, 16.593], [10.324, 7.708, 17.784], [1.152, 5.38, 22.228], [9.903, 7.967, 23.315], [1.153, 4.006, 23.7], [1.152, 1.563, 23.746], [2.77, 0.396, 15.993], [2.903, 7.969, 23.321], [2.902, 1.246, 21.928], [10.251, 4.868, 18.151], [4.588, 1.227, 18.478], [9.903, 2.713, 23.328], [6.402, 2.712, 23.326], [0.301, 9.185, 14.721], [8.344, 1.015, 18.077], [8.151, 4.005, 23.702], [1.033, 2.696, 20.094], [2.901, 3.97, 21.745], [4.656, 5.176, 20.105], [4.853, 2.721, 19.638], [4.651, 0.13, 22.214], [1.148, 6.818, 23.75], [6.402, 1.247, 21.932], [6.452, 9.025, 19.566], [2.705, 3.53, 19.689], [8.152, 1.564, 23.748], [2.658, 8.903, 19.775], [0.978, 7.691, 19.979], [2.821, 7.572, 18.169], [1.161, 10.206, 19.96], [1.151, 9.258, 23.686], [1.111, 6.288, 18.446], [8.152, 0.133, 22.215], [6.827, 6.099, 15.897], [7.978, 8.759, 15.661], [4.518, 6.542, 18.605], [2.902, 2.712, 23.324], [8.07, 7.966, 19.5], [7.888, 2.583, 13.433], [9.607, 9.964, 17.588], [9.133, 3.115, 13.184], [6.404, 0.148, 18.279], [9.538, 4.351, 13.64], [4.403, 0.878, 15.253], [6.772, 5.112, 16.78], [4.592, 7.253, 14.792], [4.722, 1.878, 13.674], [7.939, 2.626, 19.272], [0.12, 5.644, 15.423], [5.397, 9.863, 15.244], [9.185, 5.474, 12.963], [1.356, 5.78, 16.095], [2.087, 3.247, 15.92], [4.407, 6.001, 14.342], [7.464, 2.843, 15.813], [9.71, 8.508, 16.113], [2.972, 4.924, 17.84], [5.727, 7.996, 17.734], [9.792, 6.694, 15.454]]}, "structure_after_r2SCAN": {"cell_angstrom": [10.5, 10.5, 29.0], "elements": "O O Si O Si O O O O O Si Si O O O O O O O Si O O Si O O O O O Si O O O O Si O Si O Si O O Si O O O Si O O O Si O Si Si Si Si Si O O O O O O O O O Si Si Si Si O Si O Si Hf O O O Hf Hf O O O O O O Hf Hf O O O O O O O O O O O O O O O Hf Hf O O Hf Hf O O Hf Hf O O O Hf O O Hf Hf Hf O Hf O O O O O Hf O O Hf Hf O Hf O O O O Hf Hf O O Hf Hf O B O O O B Nb B O O O B O O O O B B Nb O O O", "tags": "0001001101111000001110110011010100000101011001001011111111001111100000001122122121212221211112212222221121111222212211221121211222112111121211121111111111111111111111", "positions_angstrom": [[3.497, 2.172, 6.345], [4.709, 10.22, 8.672], [0.591, 2.062, 8.707], [7.339, 2.492, 9.449], [2.102, 1.363, 6.355], [1.678, 7.81, 5.247], [0.778, 1.921, 10.307], [2.495, 1.653, 12.336], [9.574, 1.588, 8.363], [8.704, 0.469, 10.552], [7.01, 4.022, 9.788], [8.631, 5.786, 11.487], [4.983, 5.764, 13.061], [1.025, 2.388, 5.69], [9.637, 4.157, 6.438], [4.038, 8.484, 5.899], [7.383, 0.137, 8.314], [5.687, 0.768, 6.505], [5.243, 8.037, 10.555], [4.676, 4.955, 11.682], [9.698, 6.671, 10.669], [10.448, 8.305, 8.98], [4.292, 1.006, 9.579], [8.362, 4.582, 10.45], [1.365, 6.654, 7.628], [8.922, 6.267, 8.059], [7.784, 8.065, 9.59], [2.424, 7.885, 9.883], [2.509, 8.99, 6.005], [7.057, 9.382, 11.808], [2.26, 10.498, 5.48], [2.825, 0.461, 10.059], [4.19, 7.248, 8.276], [8.236, 1.189, 9.182], [9.948, 6.637, 5.712], [6.011, 10.142, 7.646], [7.526, 5.428, 6.018], [3.952, 7.3, 9.864], [5.747, 3.474, 6.42], [6.557, 4.966, 17.62], [4.978, 2.168, 6.96], [7.314, 6.732, 11.758], [0.684, 0.771, 14.663], [4.911, 2.234, 8.603], [9.001, 5.64, 6.567], [4.064, 4.364, 14.785], [5.216, 6.1, 6.38], [1.629, 1.094, 7.904], [1.716, 0.901, 11.165], [0.963, 3.523, 8.067], [2.939, 4.153, 15.917], [9.204, 7.324, 9.262], [4.024, 2.13, 12.255], [0.302, -0.295, 13.524], [6.829, 8.057, 10.917], [3.888, 5.873, 10.617], [3.782, 3.705, 12.098], [0.993, 10.238, 12.023], [6.573, 4.87, 8.473], [2.074, 9.091, 7.558], [7.413, 1.391, 12.631], [4.879, 1.484, 11.015], [9.234, 10.145, 13.092], [5.94, 4.28, 10.956], [8.128, 0.081, 12.012], [6.244, 4.941, 6.866], [4.938, 7.596, 6.908], [1.471, 7.997, 8.553], [6.199, 8.6, 7.18], [1.042, 6.544, 6.029], [1.518, 5.007, 5.745], [0.704, 3.779, 6.465], [10.293, 3.178, 19.196], [8.296, 1.346, 15.982], [6.899, 6.095, 21.567], [10.399, 3.572, 21.377], [7.013, 3.702, 19.276], [8.649, 4.98, 21.859], [8.645, 8.859, 23.313], [8.839, 10.049, 19.658], [6.899, 3.571, 21.375], [8.676, 4.621, 19.776], [3.399, 6.094, 21.569], [7.462, 2.944, 14.401], [5.148, 4.981, 21.859], [1.647, -0.268, 21.845], [8.652, 6.42, 23.379], [5.153, 7.444, 19.646], [10.398, 0.852, 21.559], [4.832, 9.937, 19.6], [7.997, 3.604, 16.576], [3.186, 1.443, 17.938], [10.584, 1.69, 17.675], [5.146, 8.86, 23.317], [5.149, 6.419, 23.382], [10.716, 4.149, 14.333], [6.896, 8.823, 21.364], [5.147, 3.606, 23.328], [10.399, 6.097, 21.557], [5.146, 1.164, 23.374], [10.399, 8.826, 21.362], [6.899, 7.57, 22.95], [1.585, 1.093, 16.474], [2.024, 4.824, 19.726], [3.399, 8.821, 21.363], [6.552, 7.585, 15.53], [10.337, 8.553, 19.198], [5.514, 1.278, 16.229], [10.754, 7.311, 17.465], [1.647, 4.98, 21.858], [10.399, 7.568, 22.944], [1.649, 3.606, 23.33], [1.648, 1.164, 23.376], [3.154, -0.207, 15.774], [3.399, 7.569, 22.95], [3.398, 0.847, 21.558], [10.731, 4.462, 17.822], [5.082, 0.802, 18.168], [10.398, 2.313, 22.957], [6.898, 2.313, 22.955], [0.621, 8.794, 14.323], [8.799, 0.609, 17.776], [8.647, 3.606, 23.332], [1.533, 2.336, 19.752], [3.397, 3.57, 21.374], [5.125, 4.79, 19.705], [5.364, 2.345, 19.239], [5.147, -0.269, 21.843], [1.644, 6.419, 23.379], [6.898, 0.847, 21.561], [6.926, 8.609, 19.227], [3.202, 3.145, 19.334], [8.648, 1.164, 23.378], [3.138, 8.483, 19.418], [1.458, 7.3, 19.639], [3.254, 7.183, 17.799], [1.664, 9.816, 19.577], [1.647, 8.859, 23.316], [1.564, 5.89, 18.099], [8.648, -0.266, 21.844], [7.462, 5.756, 15.543], [8.398, 8.439, 15.498], [4.955, 6.158, 18.181], [3.398, 2.313, 22.953], [8.564, 7.579, 19.146], [8.046, 2.389, 13.3], [10.223, 9.651, 17.217], [9.27, 2.877, 12.913], [6.899, -0.27, 17.955], [9.735, 4.092, 13.378], [4.73, 0.279, 14.946], [7.368, 4.83, 16.49], [4.822, 6.528, 15.307], [4.72, 1.577, 13.588], [8.37, 2.204, 18.968], [0.544, 5.262, 15.061], [5.722, 9.253, 14.658], [9.243, 5.254, 12.859], [1.766, 5.316, 15.75], [2.319, 2.716, 15.741], [4.626, 5.56, 14.381], [7.929, 2.585, 15.648], [10.149, 8.134, 15.81], [3.403, 4.475, 17.481], [6.224, 7.665, 17.418], [10.272, 6.351, 15.122]]}, "run_times": ["melt and quench of 2 cells with the learned potential PET-MAD, 64 runs (166 atoms): 2,622 to 7,358 s each on 4 vCPUs (AMD EPYC, Intel Xeon).", "r²SCAN relaxation, 128 runs (166 atoms): 108 to 1,376 s each on 16 vCPUs (AMD EPYC, Intel Xeon).", "HSE06 single point, 4 runs (166 atoms): 600 to 848 s each on 16 vCPUs (AMD EPYC, Intel Xeon)."]}